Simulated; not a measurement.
{"formula": "LaO2", "space_group": "P-1", "property": "band gap and magnetic moments under pressure", "method": {"name": "r²SCAN, from cells of slightly less and more volume with the shape and atoms relaxed, at 0 K", "program": "dft", "known_error": "In our tests of r²SCAN on nine mostly stiff crystals without moments, the gap's dE/d ln V was on average 1.0 eV from the measured one and its dE/dP 7 meV per GPa, though a soft crystal's error per GPa can be many times that, and those tests say nothing of a magnet's slopes."}, "notes": ["The remaining notes are on the crystal's structure and ground state.", "Where the moments lie on non-metals, the gap in r²SCAN can be far narrower than a hybrid functional's.", "r²SCAN can choose the wrong magnetic order, or give one to a crystal that really has none."], "caution": "The crystal's structure or ground state is in some doubt; see the notes after the results.", "structure": {"cell": {"a": 3.952, "b": 6.009, "c": 7.028, "alpha": 67.08, "beta": 74.56, "gamma": 88.49}, "sites": [["La", "1a", 0, 0, 0], ["La", "2i", 0.3592, 0.4173, 0.2987], ["O", "2i", 0.1306, 0.96, 0.5447], ["O", "2i", 0.159, 0.3787, 0.6793], ["O", "2i", 0.4868, 0.2302, 0.0439]], "relaxed_in": "r²SCAN", "starting_structure": "a calculated one from the Alexandria database"}, "values": {"gap_slope_with_pressure_meV_per_GPa": -31.6, "gap_slope_with_log_volume_eV": 3.17, "least_direct_gap_slope_with_log_volume_eV": 3.03, "log_moment_slope_with_log_volume": 0.01, "hydrostatic_bulk_modulus_GPa": 100}, "ground_state": {"method": "r²SCAN", "program": "dft", "energy_above_hull_meV_per_atom": 70, "band_gap_eV": 0.85, "magnetic_order": "ferromagnetic", "kind_of_order_is_decided_in_this_method": false}, "notes_on_the_results": {"notes": ["With 2% less and more volume (steps of 0.02 in ln V), and the shape and atoms relaxed, in the same magnetic order, the pressure changes by +2.09 and −1.93 GPa, which is a bulk modulus of 100 GPa. Each 1% of volume changes a by 0.41%, b by 0.27% and c by 0.27%, and the angles too.", "The r²SCAN gap changes by −65 meV when squeezed and by +62 meV when stretched, so dE/d ln V is 3.17 eV and dE/dP is −31.6 meV per GPa.", "The least direct gap changes by −65 meV when squeezed and by +56 meV when stretched, so its dE/d ln V is 3.03 eV and its dE/dP is −30.2 meV per GPa.", "The integral of the spin density's size, which is 0.12 μB per atom, changes by −0.02% when squeezed and by +0.02% when stretched, so d ln m/d ln V is 0.01. The net moment doesn't change.", "The remaining notes are on the crystal's structure and ground state.", "The crystal lies 70 meV per atom above another structure of this formula, one built by analogy with a form of NdO₂, in space group C2/m.", "The magnetic order is undecided, since the lowest states are too close to rank with confidence.", "The gap depends on the order: in r²SCAN and on the same k-points, another state, with opposed spins and no net moment, has a gap that is 0.08 eV wider."]}, "run_times": {"this_property": ["r²SCAN relaxation in a fixed cell, 11 runs (9 atoms, 280 k-points, spin-polarised): from 23 s (4 steps) to 48 s (5 steps) on 16 vCPUs (AMD EPYC), summing to 6.3 min.", "r²SCAN single point with band energies, 3 runs (9 atoms, 280 k-points, spin-polarised): from 15 s (bands at 74 k-points) to 19 s (bands at 73 k-points) on 16 vCPUs (AMD EPYC), summing to 53 s.", "Together these used 1.9 vCPU-hours."]}}